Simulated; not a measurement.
{"formula": "Ba3Sb2O", "space_group": "Pbam", "property": "surface energy and band edges", "of": {"face": "(1 0 0)", "terminations": ["O, with Ba at 0.18 Å beneath it as cut", "Ba, with Sb at 0.86 Å beneath it as cut"]}, "method": {"name": "r²SCAN+rVV10 on a slab, with HSE06 for the band edges that are marked so", "program": "dft", "known_error": "In our tests on ten faces, ionisation energies were on average 0.4 eV off in HSE06 and 0.8 in r²SCAN, and up to 1.1 and 1.7 too low (MgO), and seven faces' affinities 0.3 and 0.4 eV off on average, and up to 0.9 and 1.2; the surface energy is untested."}, "notes": ["The band edges are the crystal's own, and leave out the face's states in the gap, which either side may hold.", "The cut breaks 12.4 Ba–Sb (3.46 to 3.76 Å) and 3.1 Ba–O (2.52 Å) bonds per nm², for the two new faces together.", "The slab's two sides differ, so its energy and stress are their means, and any pair of numbers is in the order of the terminations.", "The slab is bare and stoichiometric. A learned potential (PET-OMat) chose its cut and starting positions, from which r²SCAN+rVV10 relaxed it, with its middle held. A reconstruction may have been missed.", "The values leave out spin–orbit coupling.", "The remaining notes are on the crystal's structure and ground state.", "Without spin–orbit coupling, a narrow gap in r²SCAN+rVV10 of a compound of Sb, Te, Hg or Tl can be too wide as well as too narrow."], "caution": "Some of these results are doubtful; see the notes after them.", "structure": {"cell": {"a": 12.45, "b": 12.689, "c": 5.087}, "sites": [["Ba", "4g", 0.0289, 0.1734, 0], ["Ba", "4g", 0.1812, 0.5157, 0], ["Ba", "4h", 0.2445, 0.7391, 0.5], ["Sb", "4h", 0.0121, 0.3879, 0.5], ["Sb", "4h", 0.1121, 0.9785, 0.5], ["O", "4g", 0.2299, 0.1942, 0]], "relaxed_in": "r²SCAN+rVV10", "starting_structure": "a measured one from the Crystallography Open Database", "slab": {"atoms": 48, "thickness_A": 24.9, "surface_cell": {"a": 5.09, "b": 12.69, "gamma": 90.0}}}, "values": {"mean_surface_energy_J_per_m2": 0.72, "ionisation_energy_eV": [1.93, 2.51], "electron_affinity_eV": [1.26, 1.84], "ionisation_energy_hse06_eV": [2.01, 2.64], "electron_affinity_hse06_eV": [1.05, 1.69], "filled_surface_states_above_valence_top_eV": 0.27, "mean_tensile_surface_stress_averaged_over_directions_N_per_m": 1.0, "outer_atoms_move_out_from_slab_middle_A": [{"O": -0.19}, {"Ba": -0.39}]}, "ground_state": {"method": "r²SCAN+rVV10", "program": "dft", "energy_above_hull_meV_per_atom": 0, "magnetic_order": "none"}, "notes_on_the_results": {"notes": ["Relaxing forms new Ba–O bonds of 2.81 Å in place of severed ones.", "It moves O atoms by up to 1.1 Å, so the values are of a face that has rearranged, and may no longer end as it was cut.", "Another cut of this face, which the learned potential puts about as low or lower, wasn't calculated to the end or failed a check."]}, "run_times": {"this_property": ["The learned potential PET-OMat, first guess at the structure, which DFT may not use (24 atoms): 14 s on 4 vCPUs (AMD EPYC).", "The learned potential PET-OMat, screening and relaxations of candidate slabs, 3 runs (at most 128 atoms): from 79 s (1 face) to 6.7 min (14 faces) on 16 vCPUs (AMD EPYC), summing to 10 min.", "r²SCAN+rVV10 relaxation in a fixed cell, 9 runs (cell with vacuum): from 29 s (24 atoms, 10 k-points, 5 steps) to 5.4 min (72 atoms, 10 k-points, 10 steps) on 16 vCPUs (AMD EPYC), summing to 19 min.", "r²SCAN+rVV10 single point, 24 runs: from 13 s (24 atoms, 54 k-points) to 9.1 min (96 atoms, 30 k-points, cell with vacuum) on 16 vCPUs (AMD EPYC), summing to 43 min.", "r²SCAN+rVV10 single point (24 atoms, 8 k-points, cell with vacuum): 40 s on 4 vCPUs (AMD EPYC).", "r²SCAN+rVV10 single point with band energies, 4 runs: from 12 s (24 atoms, 32 k-points, bands at 1 k-point) to 4.7 min (72 atoms, 12 k-points, bands at 18 k-points, cell with vacuum) on 16 vCPUs (AMD EPYC), summing to 9.1 min.", "HSE06 single point with band energies (24 atoms, 8 k-points, bands at 4 k-points): 33 s on 32 vCPUs (AMD EPYC).", "HSE06 single point, 4 runs (cell with vacuum): from 92 s (24 atoms, 8 k-points) to 9.3 min (48 atoms, 8 k-points) on 16 vCPUs (AMD EPYC), summing to 16 min.", "Together these used 26 vCPU-hours.", "These runs were for 5 cuts of its faces together."]}}